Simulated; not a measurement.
{"formula": "BaAl2Te4", "space_group": "P4/nbm", "property": "point defect", "of": {"defect": "Si on Al's site", "site": ["Al", "2c", 0.75, 0.25, 0]}, "method": {"name": "HSE06 supercell at one k-point, with the atoms held where r²SCAN+rVV10 left them after a search in PBEsol, and corrected for its size", "program": "VASP 6.6.1, with our DFT code for the band gap and the permittivities, and pydefect 0.10.1 for the correction", "known_error": "Twenty donors' levels were 0.13 eV from measured ones on average, but the eight deeper than 0.1 eV were 0.3 off and the worst 1.2."}, "notes": ["Charges from +1 to −1 were calculated, in a supercell of 56 atoms whose images lie 13.4 Å apart. There, at one mean-value k-point, away from Γ, VASP relaxed twelve defect structures with PBEsol, and then, with r²SCAN+rVV10, the best at each charge that the defect held. A relaxation stops, often at its first step in the second functional, once it is predicted to gain under 4 meV more in the first or 8 meV in the second, and that gain is counted. One that runs out of steps may have up to 50 meV left. The size correction (after Kumagai and Oba) uses a static permittivity of 8.7 to 10.6 by axis. Of two sites it is on the one that is lowest at a charge of +1, by 0.12 eV in PBEsol. Its other charges were started only there, and on another site its levels may differ.", "Only the nearest neighbours are listed, so longer bonds may be left out.", "The remaining notes are on the crystal's structure and ground state.", "The gap in r²SCAN+rVV10 is typically 20 to 30% too narrow, by our tests.", "With spin–orbit coupling a gap in r²SCAN+rVV10 is usually too narrow, so it needn't be nearer the real one than the gap without."], "caution": "Some of these results are doubtful; see the notes after them.", "values": {"host_band_gap_eV": 2.25, "stable_charges": null, "transition_levels": [{"charges": "+1/-1", "above_valence_band_eV": null, "below_conduction_band_eV": null}]}, "structure": {"origin_choice": 2, "cell": {"a": 8.551, "c": 6.709}, "sites": [["Ba", "2a", 0.25, 0.25, 0], ["Al", "2c", 0.75, 0.25, 0], ["Al", "2d", 0.75, 0.25, 0.5], ["Te", "8m", 0.0821, 0.9179, 0.2513]], "relaxed_in": "r²SCAN+rVV10", "starting_structure": "a measured one from the Crystallography Open Database"}, "ground_state": {"method": "r²SCAN+rVV10", "program": "our DFT code", "energy_above_hull_meV_per_atom": 0, "magnetic_order": "none"}, "notes_on_the_results": {"notes": ["VASP then ran HSE06 on two of the defect's structures and on the perfect cell, with the atoms held. Those are the states that were stable in r²SCAN or might become so, and the hybrid hasn't tested any other charge. The valence-band top is the perfect cell's highest level, moved by r²SCAN's step from its k-point to the true top, and the gap of 2.3 eV is HSE06's by our DFT code. These values leave out spin–orbit coupling, which narrows the ground state's gap by 0.24 eV.", "As the Fermi level rises through the gap, the defect's charge seems to go from +1 to −1. (+1/−1) isn't settled: at a charge of 0, the search for a trapped electron found only one that has at most a quarter of its orbital on any one atom, and whose depth this method can't give. Such a carrier can still be a small polaron that one atom shares with its neighbours. By r²SCAN or r²SCAN+rVV10, with the self-interaction taken out, most that we examined had over two thirds of their orbital on seven atoms. Whatever that state's energy, the charges +1 and −1 cross 2.02 eV above the valence-band top and 0.23 eV below the conduction-band bottom, so the donor level is at least that deep. The charge of −1 may not be stable at all, since the state at a charge of 0 may lie lower.", "Counting from the valence-band top, the study from r²SCAN+rVV10's energies, in the same gap, has (+1/−1) unsettled at 1.95 eV. Not all of that study's levels are settled.", "At a charge of +1, it has 4 Te at 2.55 Å, where Al had 4 Te at 2.64 Å. At a charge of −1, it has 4 Te at 2.77 to 2.81 Å and 2 Al at 3.34 Å, where Al had 4 Te at 2.64 Å and 2 Al at 3.35 Å."]}, "run_times": {"this_property": ["Our DFT code, r²SCAN single point, 2 runs (14 atoms): 11 s (24 k-points) and 13 s (72 k-points) on 4 vCPUs (AMD EPYC).", "Our DFT code, r²SCAN single point with band energies (14 atoms, 24 k-points, bands at 34 k-points): 9 s on 16 vCPUs (AMD EPYC).", "Our DFT code, r²SCAN single point with band energies, 2 runs (14 atoms): 11 s (54 k-points, bands at 4 k-points) and 12 s (24 k-points, bands at 11 k-points) on 4 vCPUs (AMD EPYC).", "Our DFT code, HSE06 single point with band energies (14 atoms, 36 k-points, bands at 1 k-point): 1.8 min on 16 vCPUs (Intel Xeon).", "Our DFT code, r²SCAN DFPT Γ-point phonons, permittivity and Born charges with their ground state (14 atoms, 36 k-points, further k-points of its own for the field's response): 14 min on 4 vCPUs (AMD EPYC 7R32).", "pydefect, finite-size charge corrections, 18 runs: 2 to 3 s each on 4 vCPUs (Intel Xeon), summing to 38 s.", "Its runs, timed or not, include those on the perfect crystal, and the semilocal search for the defect's structures."]}}